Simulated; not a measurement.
{"formula": "BaBiO2Cl", "space_group": "Cmcm", "property": "electronic permittivity and Born charges", "method": {"name": "HSE06 perturbation theory, with the ions held, on the structure from r²SCAN", "program": "dft", "known_error": "In our tests of HSE06 on 19 crystals without moments, the electronic permittivity was typically 2% from the measured one, and at worst 35% too low."}, "notes": ["The indices and the reflectance, at normal incidence, hold well below the gap and above the vibrations, and the polarisability is by Clausius and Mossotti's relation. A single permittivity is a mean over directions, and the single index and the reflectance follow from the mean electronic permittivity. The principal indices are listed lowest first, and the birefringence is their spread.", "Tensors have x along a and y in the plane of a and b, and a Born tensor is that of the atom at its site's listed position, with a row for each direction of the field.", "The structure's stability wasn't tested in HSE06.", "The values leave out spin–orbit coupling.", "The remaining notes are on the crystal's structure and ground state.", "With spin–orbit coupling a gap in r²SCAN is usually too narrow, so it needn't be nearer the real one than the gap without."], "structure": {"cell": {"a": 5.919, "b": 13.066, "c": 5.712}, "sites": [["Ba", "4c", 0, 0.1186, 0.25], ["Bi", "4c", 0, 0.4244, 0.25], ["O", "8e", 0.2743, 0, 0], ["Cl", "4c", 0, 0.7535, 0.25]], "relaxed_in": "r²SCAN", "starting_structure": "a calculated one from the Materials Project"}, "values": {"electronic_permittivity": 3.74, "refractive_index": 1.93, "principal_refractive_indices": [1.868, 1.905, 2.025], "birefringence": 0.158, "reflectance_below_the_gap": 0.101, "electronic_polarisability_Å3_per_formula_unit": 12.6, "electronic_permittivity_tensor": [[3.63, 0, 0], [0, 3.49, 0], [0, 0, 4.1]], "born_charges_e": [{"site": "Ba", "mean": 2.79, "tensor": [[3.17, 0, 0], [0, 2.64, 0], [0, 0, 2.56]]}, {"site": "Bi", "mean": 3.41, "tensor": [[2.95, 0, 0], [0, 2.29, 0], [0, 0, 4.98]]}, {"site": "O", "mean": -2.36, "tensor": [[-2.34, 0, 0], [0, -1.74, 0.27], [0, 0.97, -3.0]]}, {"site": "Cl", "mean": -1.48, "tensor": [[-1.44, 0, 0], [0, -1.44, 0], [0, 0, -1.54]]}]}, "ground_state": {"method": "r²SCAN", "program": "dft", "energy_above_hull_meV_per_atom": 0, "magnetic_order": "none"}, "notes_on_the_results": {"notes": ["The remaining notes are on the crystal's structure and ground state.", "Without spin–orbit coupling, a wide gap in r²SCAN of an oxide of Bi is typically within about 10% of the measured edge of absorption."]}, "run_times": {"this_property": ["HSE06 single point (10 atoms, 16 k-points): 10 s on 16 vCPUs (AMD EPYC).", "HSE06 DFPT permittivity and Born charges with their ground state (10 atoms, 16 k-points, further k-points of its own for the field's response): 35 s on 16 vCPUs (AMD EPYC).", "Together these used 12 vCPU-minutes."]}}